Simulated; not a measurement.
{"formula": "Cs2LiTmBr6", "space_group": "Fm-3m", "property": "relaxed structure and formation energy", "method": {"name": "r²SCAN+rVV10", "program": "our DFT code"}, "notes": ["A learned potential took the relaxation's first steps, and DFT finished it. No distortion of lower symmetry was looked for, except any that an order of spins or orbitals brings, so the crystal may be unstable against one.", "The hull is built from a list of measured and predicted phases of these elements, in the same method. Most of those were relaxed by a learned potential and then loosely by DFT, which in a few left the potential's cell as it was.", "Our list of phases has no other structure of this formula, so none was compared.", "Tm is calculated as trivalent, with its 4f electrons held in the core, so their moment and levels are left out. Its PAW file is pslibrary's, regenerated with an added f projector that was set by agreement with VASP.", "Holding 4f in the core leaves false steps in formation energy from one lanthanide to the next. The energy above the hull mostly cancels these steps. A frozen 4f shell overstates the lanthanides' contraction. In our r²SCAN tests against measured cells, insulators' volumes were typically 2% too large with Pr or Nd and 1 to 2% too small with Dy to Tm, against 0.5% too large with Y, La or Lu. Tm's empty 4f level may really lie below the conduction band, and narrow the gap.", "The gap in r²SCAN+rVV10 is usually too narrow, unless a real 4f level lies inside it."], "structure": {"cell": {"a": 10.894}, "sites": [["Cs", "8c", 0.25, 0.25, 0.25], ["Li", "4a", 0, 0, 0], ["Tm", "4b", 0.5, 0.5, 0.5], ["Br", "24e", 0.2492, 0, 0]], "relaxed_in": "r²SCAN+rVV10", "before_relaxation": {"source": "a calculated one from the Open Quantum Materials Database", "space_group": "Fm-3m", "cell": {"a": 11.124}, "sites": [["Cs", "8c", 0.25, 0.25, 0.25], ["Li", "4a", 0, 0, 0], ["Tm", "4b", 0.5, 0.5, 0.5], ["Br", "24e", 0.2516, 0, 0]]}}, "values": {"formation_energy_eV_per_atom": -2.098, "energy_above_hull_meV_per_atom": 0, "band_gap_eV": 4.79, "gap_is_direct": true, "least_direct_gap_eV": 4.79, "density_g_per_cm3": 4.73, "volume_Å3_per_atom": 32.32, "magnetic_order_without_4f_moments": "none", "dimensions_of_bonding": 3, "is_polar": false, "nearest_neighbours_Å": {"Li–Br": 2.71, "Tm–Br": 2.73, "Cs–Br": 3.85}, "neighbours": {"Cs": "12 Br at 3.85 Å [CsBr₁₂ cuboctahedron]", "Li": "6 Br at 2.71 Å [LiBr₆ octahedron]", "Tm": "6 Br at 2.73 Å [TmBr₆ octahedron]", "Br": "1 Li at 2.71 Å, 1 Tm at 2.73 Å and 4 Cs at 3.85 Å"}, "lowest_mixture_of_other_formulas": [{"formula": "Cs3Tm2Br9", "space_group": "R-3c", "share_of_atoms": 0.467, "formation_energy_eV_per_atom": -2.173, "structure_is_by_analogy": true}, {"formula": "Cs3TmBr6", "space_group": "C2/c", "share_of_atoms": 0.333, "formation_energy_eV_per_atom": -2.152, "structure_is_by_analogy": true}, {"formula": "LiBr", "space_group": "Fm-3m", "share_of_atoms": 0.2, "formation_energy_eV_per_atom": -1.736, "structure_is_from": "the Materials Project"}], "energy_above_that_mixture_meV_per_atom": -19}, "notes_on_the_results": {"notes": ["Through its 6 Br, Li shares corners with 6 Tm. Through its 6 Br, Tm shares corners with 6 Li. That count leaves out Cs.", "The formation energy is relative to bcc Cs, bcc Li, hcp Tm (taken without spin, though weak 5d moments would lower that metal by about 25 meV per atom in r²SCAN with 4f frozen) and solid Br₂.", "The relaxed crystal is itself among the listed phases, one built by analogy with a form of Cs₂LiYBr₆.", "No moments survive from a start with parallel spins.", "The band gap is direct, at Γ."], "on_the_method": {"known_error": "On compounds with a large volume per atom in our tests, it missed measured formation enthalpies by 0.06 eV per atom and volumes by 1.7% on average. Its competing phases and elements may have used any of our builds. Put on one zero, their energies agreed within 0.13 meV per atom in nine of ten, but about one magnetic run in fifty ended in another state."}}, "run_times": {"relaxation_and_ground_state": ["The learned potential PET-OMat, first guess at the structure, which DFT may not use (10 atoms): 10 s on 4 vCPUs (AMD EPYC).", "Our DFT code, r²SCAN+rVV10 single point, 2 runs (10 atoms): 10 s (3×3×3 k-mesh, spin-polarised) and 13 s (5×5×5 k-mesh) on 4 vCPUs (Intel Xeon).", "Our DFT code, r²SCAN+rVV10 relaxation (10 atoms, 3×3×3 k-mesh, 5 steps): 13 s on 4 vCPUs (Intel Xeon).", "Our DFT code, r²SCAN+rVV10 single point with band energies, 2 runs (10 atoms, 3×3×3 k-mesh): 6 s (bands at 2 k-points) and 10 s (bands at 20 k-points) on 4 vCPUs (Intel Xeon).", "Together these used 4.1 vCPU-minutes."]}}